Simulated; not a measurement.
{"formula": "Ti4SnBiN2", "space_group": "P-6m2", "property": "electric field gradients and quadrupole couplings", "method": {"name": "r²SCAN", "program": "dft", "known_error": "In our tests on 74 crystals, 83 quadrupole couplings of various elements lay typically 10% from the measured ones, and within 25% four times in five, though small ones can be far off."}, "notes": ["The gradients are for atoms at rest. Vzz is the tensor's principal value of largest size. A coupling is the size of eQVzz/h, for the isotope's tabulated quadrupole moment Q (Stone, IAEA, INDC(NDS)-0833, 2021, and for Bi arXiv:2503.19488). A site's number counts its element's sites in the structure's order. The gradients are calculated with harder PAW data than usual, which can change the gradients at elements other than Bi by about a tenth.", "Spin–orbit coupling is left out, which can move the gradients at and beside Sn and Bi. In our tests it moved some heavy elements' by next to nothing, and Bi's in Bi₂Se₃ by over half."], "caution": "Some of these results are doubtful; see the notes after them.", "structure": {"cell": {"a": 3.239, "c": 13.201}, "sites": [["Ti", "2g", 0, 0, 0.3242], ["Ti", "2h", "1/3", "2/3", 0.1743], ["Sn", "1a", 0, 0, 0], ["Bi", "1d", "1/3", "2/3", 0.5], ["N", "2i", "2/3", "1/3", 0.2504]], "relaxed_in": "r²SCAN", "starting_structure": "a calculated one from the Open Quantum Materials Database"}, "values": {"sites": {"Ti1": {"Vzz_1e21_V_per_m2": 2.46, "asymmetry": 0.0, "isotope": "49Ti", "quadrupole_coupling_size_MHz": 14.7, "highest_NQR_line_MHz": 3.15}, "Ti2": {"Vzz_1e21_V_per_m2": 1.71, "asymmetry": 0.0, "isotope": "49Ti", "quadrupole_coupling_size_MHz": 10.2, "highest_NQR_line_MHz": 2.19}, "Sn": {"Vzz_1e21_V_per_m2": -32.1, "asymmetry": 0.0}, "Bi": {"Vzz_1e21_V_per_m2": -54.5, "asymmetry": 0.0, "Vzz_axis": "along c", "isotope": "209Bi", "quadrupole_coupling_size_MHz": 556, "highest_NQR_line_MHz": 92.7}, "N": {"Vzz_1e21_V_per_m2": -0.42, "asymmetry": 0.0, "isotope": "14N", "quadrupole_coupling_size_MHz": 0.208, "highest_NQR_line_MHz": 0.156}}}, "ground_state": {"method": "r²SCAN", "program": "dft", "energy_above_hull_meV_per_atom": 110, "magnetic_order": "none"}, "notes_on_the_results": {"notes": ["By Löwdin's projections, Bi's p orbital along the axis of Vzz holds 1.39 electrons, and the two across it 1.09 each on average. These counts move charge from anions to cations, so they compare only between sites with like neighbours, and to about 0.03 electron. In our tests such counts followed large changes of a gradient, but not always those of about 10%.", "At Ti1, Ti2, Sn and N, a coarser mesh of k-points may change the gradient by up to a quarter, or by 0.04 × 10²¹ V/m² where it is small."]}, "run_times": {"this_property": ["r²SCAN single point with electric field gradients (8 atoms, 4,375 k-points, 800 eV cutoff): 21 s on 16 vCPUs (AMD EPYC).", "r²SCAN single point with electric field gradients (8 atoms, 2,000 k-points, 800 eV cutoff): 87 s on 4 vCPUs (Intel Xeon).", "r²SCAN single point (8 atoms, 900 k-points): 36 s on 4 vCPUs (Intel Xeon).", "Together these used 14 vCPU-minutes."]}}